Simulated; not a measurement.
{"formula": "Sr2AuBi", "space_group": "Fm-3m", "property": "relaxed structure and formation energy", "method": {"name": "r²SCAN+rVV10", "program": "dft", "known_error": "On compounds with a large volume per atom in our tests, it missed measured formation enthalpies by 0.06 eV per atom and volumes by 1.7% on average. Its competing phases and elements may have used one too. Put on one zero, their energies agreed within 0.13 meV per atom in nine of ten, but about one magnetic run in fifty ended in another state."}, "notes": ["A learned potential took the relaxation's first steps, and DFT finished it. No distortion of lower symmetry was looked for, except any that an order of spins or orbitals brings, so the crystal may be unstable against one.", "The values with spin–orbit coupling rest on a further run, with no atom moved. All the others leave it out. In our tests on four compounds of Pb, formation energies lay 0.12 eV per atom below measured enthalpies on average without the coupling, and 0.03 below with it.", "The hull is built from a list of measured and predicted phases of these elements, in the same method. Most of those were relaxed by a learned potential and then loosely by DFT, which in a few left the potential's cell as it was.", "In our tests the cohesive energies of 22 transition metals missed by 0.4 eV per atom on average, and a compound carries its elements' errors in proportion.", "Without spin–orbit coupling, which lowers free atoms of Tl, Pb, Bi and Po, the cohesive energy is too high.", "The formation energy is relative to fcc Sr (ferromagnetic in r²SCAN+rVV10, unlike the real metal; the moments lower that metal by about 8 meV per Sr atom), fcc Au and rhombohedral Bi.", "Our list of phases has no other structure of this formula, so none was compared.", "The relaxed crystal is itself among the listed phases, one from the Materials Project.", "Without spin–orbit coupling, the gap in r²SCAN+rVV10 of a compound of Pb, Bi or Po can be far wider than the real one, as it is in PbTe and Bi₂Te₃.", "With spin–orbit coupling a gap in r²SCAN+rVV10 is usually too narrow, so it needn't be nearer the real one than the gap without."], "caution": "Some of these results are doubtful; see the notes after them.", "structure": {"cell": {"a": 7.91}, "sites": [["Sr", "8c", 0.25, 0.25, 0.25], ["Au", "4a", 0, 0, 0], ["Bi", "4b", 0.5, 0.5, 0.5]], "relaxed_in": "r²SCAN+rVV10", "before_relaxation": {"source": "a calculated one from the Materials Project", "space_group": "Fm-3m", "cell": {"a": 7.981}, "sites": [["Sr", "8c", 0.25, 0.25, 0.25], ["Au", "4a", 0, 0, 0], ["Bi", "4b", 0.5, 0.5, 0.5]]}}, "values": {"formation_energy_eV_per_atom": -0.969, "energy_above_hull_meV_per_atom": 39, "cohesive_energy_eV_per_atom": 3.53, "band_gap_eV": 0.62, "gap_is_direct": false, "least_direct_gap_eV": 0.76, "density_g_per_cm3": 7.8, "volume_Å3_per_atom": 30.94, "magnetic_order": "none", "formation_energy_with_spin_orbit_eV_per_atom": -0.946, "band_gap_with_spin_orbit_eV": 0.42, "least_direct_gap_with_spin_orbit_eV": 0.42, "dimensions_of_bonding": 3, "is_polar": false, "nearest_neighbours_Å": {"Sr–Au": 3.43, "Sr–Bi": 3.43}, "neighbours": {"Sr": "4 Au at 3.43 Å, 4 Bi at 3.43 Å and 6 Sr at 3.96 Å", "Au": "8 Sr at 3.43 Å [cube]", "Bi": "8 Sr at 3.43 Å [cube]"}, "shortest_distances_of_other_pairs_Å": {"Au–Bi": 3.96}, "lowest_mixture_of_other_formulas": [{"formula": "Sr5AuBi3", "space_group": "P6_3/mcm", "share_of_atoms": 0.75, "formation_energy_eV_per_atom": -1.093, "structure_is_from": "our own calculations"}, {"formula": "SrAu2", "space_group": "Imma", "share_of_atoms": 0.25, "formation_energy_eV_per_atom": -0.754, "structure_is_from": "the Materials Project"}], "energy_above_that_mixture_meV_per_atom": 39}, "notes_on_the_results": {"notes": ["With a gap as narrow as this crystal's, r²SCAN+rVV10 can put the wrong valley lowest, as it does in Ge.", "No moments survive from a start with parallel spins.", "The band gap is indirect, from L to a point near k = (0.41, 0, 0). The least direct gap lies at L. Here k is in the reciprocal axes of the conventional cell.", "Spin–orbit coupling changes the gap by at most a third, and on average narrows the direct gaps by under a third of the least one, so the bands are taken not to be inverted by it."]}, "run_times": {"relaxation_and_ground_state": ["The learned potential PET-MAD, first guess at the structure, which DFT may not use (4 atoms): 9 s on 4 vCPUs (AMD EPYC).", "r²SCAN+rVV10 single point, 4 runs (4 atoms): from 4 s (4×4×4 k-mesh, spin-polarised) to 8 s (8×8×8 k-mesh) on 4 vCPUs, summing to 20 s.", "r²SCAN+rVV10 relaxation (4 atoms, 5×5×5 k-mesh, 4 steps): 8 s on 4 vCPUs (AMD EPYC 9R45).", "r²SCAN+rVV10 single point with band energies, 5 runs (4 atoms, 6×6×6 k-mesh): from 5 s (bands at 31 k-points) to 8 s (bands at 19 k-points) on 4 vCPUs (Intel Xeon), summing to 30 s.", "r²SCAN+rVV10+SOC single point with band energies, 2 runs (4 atoms, 5×5×5 k-mesh): 7 s (bands at 9 k-points) and 10 s (with a search for the band edges over many further k-points) on 4 vCPUs.", "Together these used 5.6 vCPU-minutes."]}}